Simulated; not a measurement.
{"material": "amorphous Ge₉Se₅₄Te₃₇", "family": "selector and phase-change alloys", "design": {"base": "Se", "second": "Te", "second_percent": 37, "third": "Ge", "third_percent": 9, "fourth": null, "fourth_percent": 0}, "nominal_atomic_percent": {"Ge": 9.0, "Se": 54.0, "Te": 37.0}, "method": "One cell of this glass, which learned potentials quenched from the melt and DFT then relaxed. One cell's values scatter about the glass's. The melts were cooled under a load, which was chosen to bring six trial glasses near their measured densities. So fast a quench leaves more disorder than a real glass has, and the composition may really crystallise or unmix. VASP then calculated the cells in r²SCAN+rVV10 at one k-point, without spin. A cell counts as relaxed if no force is over 0.15 eV/Å. A learned potential proposes how the ions follow a strain or a field, and directions in which it slides are pinned. That can leave one cell's modulus a fifth too high. The moduli are Voigt's averages, an upper bound. Neighbours are counted within 0.4 Å of the sum of their covalent radii but not across four-membered rings, and their means are over the atoms. The mean bond length averages each kind of bond's median. The formation energy is from the elements' crystals and molecules, whose runs had their own cutoff and k-meshes, with no correction. The electrons' responses are plain r²SCAN's. The spectrum is of independent electrons on a finer mesh, with the empty bands raised by HSE06's shift. Tauc's line is fitted where α is 100,000 to 400,000 per cm. The index is at 1550 nm, from that spectrum alone. The index leaves out the defects' absorption, below the Tauc gap or under 0.25 eV in r²SCAN. A nearly gapless cell's index can be a fifth from the others'.", "check_against_measurements": {"summary": "Against measurements on chalcogenide films and glasses, this method's mean error, and its root-mean-square error in a change, were: density 3% low and 4% (32 cases, and 1 with no value); Young's modulus 14% low and 20% (32 cases); index 7% high and 11% (18 cases); dielectric constant κ 4% high and 24% (8 cases, and 2 with no value); Tauc gap 22% low and 29% (27 cases). Over amorphous materials of all sorts, they were 1% high and 2% for 50 bond lengths, and 1% high and 13% for 53 coordination numbers. Between like materials the Tauc gap did no better than predicting no change. There were too few cases to judge dielectric constant κ. No formation energy or thermal conductivity was compared.", "properties": {"density": {"bar": "met", "least_change_taken_as_resolved": "10%"}, "Young's modulus": {"bar": "missed, with an error in a change of 20%, against a bar of 13% and 44% for predicting no change", "least_change_taken_as_resolved": "22%"}, "refractive index": {"bar": "missed, with an error in a change of 11%, against a bar of 3.5% and 22% for predicting no change", "least_change_taken_as_resolved": "13%"}, "mean bond length": {"bar": "missed, with an error in a change of 2.7% among films, against a bar of 2% and 22% for predicting no change", "least_change_taken_as_resolved": "4%"}, "mean coordination number": {"bar": "missed, with an error in a change of 13% (15% among films), against a bar of 10% and 69% for predicting no change", "least_change_taken_as_resolved": "17%"}}, "failed": {"Tauc gap, between like materials": "an error in a change of 29%, against a bar of 9% and 24% for predicting no change"}}, "atoms_in_the_cell": {"Ge": 9, "Se": 54, "Te": 37}, "density_g_per_cm3": 4.915, "youngs_modulus_gpa": 14.705, "mean_coordination": 2.34, "mean_bond_length_angstrom": 2.567, "formation_energy_ev_per_atom": 0.018, "bulk_modulus_gpa": 14.068, "shear_modulus_gpa": 5.546, "failures": [], "structure_from_the_learned_potential": {"cubic_cell_side_angstrom": 14.895, "positions_angstrom": {"Ge": [[9.121, 4.73, 3.115], [10.822, 12.117, 13.557], [2.683, 7.252, 3.704], [8.421, 13.774, 14.81], [8.413, 12.119, 8.217], [3.601, 4.048, 2.621], [2.782, 10.431, 9.745], [2.9, 13.569, 5.739], [14.817, 14.204, 5.531]], "Se": [[9.009, 3.798, 10.789], [1.626, 8.999, 11.274], [12.228, 13.383, 12.185], [8.592, 12.514, 12.76], [10.483, 13.022, 0.855], [14.885, 6.409, 12.793], [8.972, 5.484, 0.934], [1.696, 12.554, 9.732], [10.996, 2.737, 5.742], [14.388, 5.087, 4.29], [3.499, 14.011, 9.305], [8.222, 1.246, 14.735], [9.041, 10.73, 3.773], [3.521, 4.218, 4.964], [7.656, 14.536, 5.642], [9.524, 13.58, 6.686], [6.646, 9.461, 0.708], [12.644, 3.339, 11.21], [4.004, 13.231, 3.702], [13.011, 1.134, 10.51], [2.444, 2.129, 1.837], [4.265, 13.752, 13.026], [1.054, 12.117, 5.91], [5.601, 2.23, 11.591], [14.142, 11.712, 0.428], [12.173, 1.298, 0.343], [2.802, 11.926, 13.373], [10.193, 6.288, 4.573], [5.039, 14.753, 0.79], [13.745, 5.278, 8.017], [4.579, 6.383, 4.872], [6.388, 7.763, 2.377], [10.065, 10.917, 9.422], [2.305, 5.705, 7.805], [8.365, 8.779, 14.245], [5.032, 10.442, 10.616], [5.482, 6.882, 11.709], [9.232, 1.558, 8.54], [6.868, 10.687, 7.137], [3.096, 9.57, 3.439], [2.984, 9.466, 7.567], [7.051, 4.043, 4.102], [2.964, 11.099, 0.671], [13.998, 8.812, 7.959], [6.518, 12.957, 1.089], [4.585, 13.292, 7.374], [14.099, 7.624, 1.561], [13.075, 7.12, 11.445], [11.628, 9.877, 13.647], [7.057, 13.439, 9.651], [13.27, 14.807, 7.189], [1.816, 0.786, 5.795], [5.933, 3.549, 2.03], [2.645, 6.002, 1.656]], "Te": [[13.69, 14.271, 3.244], [11.623, 4.289, 8.971], [12.941, 9.981, 2.729], [11.509, 6.577, 1.051], [12.019, 12.377, 8.376], [9.417, 4.912, 6.606], [0.789, 3.341, 0.133], [14.749, 3.586, 6.403], [2.579, 0.879, 12.23], [12.609, 10.753, 6.196], [10.363, 1.945, 13.519], [5.589, 9.299, 4.21], [12.904, 3.319, 1.764], [13.911, 9.382, 10.336], [1.232, 3.34, 10.827], [4.292, 3.52, 13.462], [4.137, 7.421, 8.535], [0.433, 8.375, 14.334], [8.548, 9.265, 5.804], [7.861, 6.912, 8.425], [9.689, 7.748, 10.26], [0.472, 7.284, 5.057], [7.072, 1.591, 7.349], [9.51, 5.813, 12.264], [11.361, 12.16, 3.993], [14.681, 12.632, 12.825], [6.019, 5.626, 13.884], [8.962, 14.78, 10.623], [10.498, 2.455, 3.31], [0.099, 1.315, 8.891], [10.496, 9.313, 1.034], [4.362, 9.034, 12.619], [6.538, 4.089, 10.057], [3.288, 3.693, 9.024], [1.124, 12.698, 1.861], [0.321, 0.766, 13.851], [4.97, 0.74, 3.275]]}}, "structure_relaxed_by_dft": {"cubic_cell_side_angstrom": 14.823, "positions_angstrom": {"Ge": [[9.057, 4.652, 2.918], [10.843, 12.163, 13.583], [2.853, 7.189, 3.689], [8.439, 13.794, 0.019], [8.416, 11.879, 8.194], [3.679, 4.012, 2.595], [2.714, 10.618, 9.888], [2.73, 13.569, 5.787], [14.52, 14.234, 5.664]], "Se": [[8.759, 3.885, 10.589], [1.593, 9.081, 11.365], [12.233, 13.5, 12.227], [8.61, 12.523, 12.795], [10.517, 13.066, 0.941], [0.115, 6.399, 12.67], [8.807, 5.414, 0.776], [1.68, 12.778, 9.902], [11.097, 2.426, 5.377], [14.445, 4.895, 4.329], [3.508, 14.158, 9.324], [8.222, 1.348, 14.732], [9.024, 10.187, 3.825], [3.642, 4.265, 4.939], [7.655, 14.253, 5.57], [9.543, 13.349, 6.634], [6.9, 9.692, 0.302], [12.513, 3.686, 11.228], [3.916, 13.142, 3.803], [12.79, 1.461, 10.61], [2.368, 2.19, 1.796], [4.525, 13.64, 13.026], [0.864, 12.151, 6.059], [5.865, 2.059, 11.62], [14.128, 11.676, 0.5], [12.243, 1.443, 14.774], [2.967, 11.899, 13.445], [10.295, 6.034, 4.425], [5.038, 14.668, 0.94], [13.658, 5.43, 8.006], [4.844, 6.342, 4.694], [6.303, 8.002, 1.934], [10.002, 10.675, 9.495], [2.489, 5.872, 7.704], [8.534, 8.711, 13.816], [4.983, 10.527, 10.717], [4.737, 6.699, 11.681], [9.249, 1.556, 8.401], [6.87, 10.386, 7.139], [3.026, 9.546, 3.515], [2.749, 9.776, 7.684], [7.167, 3.812, 4.113], [2.97, 11.205, 0.849], [14.179, 8.717, 7.955], [6.614, 12.955, 1.286], [4.476, 13.337, 7.354], [14.048, 7.157, 1.584], [13.06, 7.219, 11.556], [11.804, 9.984, 13.579], [7.076, 13.349, 9.535], [13.061, 0.014, 7.398], [1.645, 0.857, 5.746], [5.959, 3.331, 2.053], [2.823, 6.006, 1.59]], "Te": [[13.356, 14.235, 3.403], [11.462, 4.629, 9.024], [12.84, 9.788, 2.791], [11.596, 6.361, 0.881], [11.946, 12.083, 8.415], [9.565, 4.389, 6.249], [0.856, 3.462, 0.059], [14.705, 3.584, 6.605], [2.902, 0.866, 12.297], [12.544, 10.392, 6.32], [10.246, 2.132, 13.333], [5.599, 9.457, 3.846], [12.93, 3.348, 1.576], [13.874, 9.426, 10.278], [1.464, 3.309, 10.905], [4.485, 3.153, 13.488], [4.249, 7.768, 8.144], [0.448, 8.217, 14.424], [8.553, 8.85, 5.935], [7.423, 6.329, 8.061], [7.965, 7.804, 10.285], [0.598, 7.132, 4.965], [7.071, 1.445, 7.212], [8.772, 5.923, 12.132], [11.218, 11.78, 4.066], [14.61, 12.626, 12.878], [6.0, 5.682, 13.619], [8.942, 14.718, 10.507], [10.454, 2.331, 2.934], [0.066, 1.388, 9.064], [10.629, 9.149, 0.919], [4.233, 9.083, 12.665], [6.192, 3.965, 9.795], [3.194, 3.634, 8.767], [1.079, 12.747, 1.999], [0.47, 0.81, 13.726], [4.898, 0.741, 3.376]]}}, "run_times": ["melt and quench on a learned NEP in LAMMPS, and an anneal on PET-MAD-S 1.6, 6 runs (100 atoms): 1,211 to 1,573 s each on 4 vCPUs (AMD EPYC).", "r²SCAN+rVV10 relaxation in VASP, 6 runs (100 atoms): 981 to 2,690 s each on 16 vCPUs (AMD EPYC, Intel Xeon).", "r²SCAN response to a field in VASP, 2 runs (100 atoms): 2,216 to 6,080 s each on 16 vCPUs (AMD EPYC).", "r²SCAN+rVV10 force constants in VASP, 2 runs (100 atoms): 659 to 1,029 s each on 16 vCPUs (AMD EPYC).", "r²SCAN+rVV10 elastic constants in VASP, 6 runs (100 atoms): 1,220 to 2,190 s each on 16 vCPUs (AMD EPYC).", "HSE06 levels in VASP, 4 runs (100 atoms): 257 to 390 s each on 16 vCPUs (AMD EPYC).", "r²SCAN optical spectrum in VASP, 4 runs (100 atoms): 965 to 1,209 s each on 16 vCPUs (AMD EPYC).", "r²SCAN response to a field in VASP, with no result, 2 runs: 114 to 139 s each on 16 vCPUs (AMD EPYC)."]}